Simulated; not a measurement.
{"conductor": "Ir (fcc)", "boundary": "Σ11 (113)[1-10] symmetric tilt boundary", "disorientation_deg": 50.5, "guest": "P", "series": ["The resistance that guests add to the Σ11 (113)[1-10] symmetric tilt boundary of Ir (fcc)", "The resistance that P adds to conductors' grain boundaries"], "method": "Landauer transmission at zero bias between two semi-infinite perfect crystals, from plane-wave PAW DFT in our DFT code, in r²SCAN, PBEsol, LAK (the meta-GGA of Lebeda, Aschebrock and Kümmel) and PBEsol+SOC (with spin–orbit coupling), all on one structure. The junction's potential comes from a slab of 43 atoms, with about 15 Å or more of each crystal, k-points that span 38 Å or more, a Gaussian smearing of 0.1 eV and no search for lower electronic states. Each crystal's potential comes from a bulk run of its own. The plane waves fade out smoothly around 570 eV in r²SCAN, 330 eV in PBEsol, 570 eV in LAK and 330 eV in PBEsol+SOC. The conductance per area, G, is averaged over the electrons' energies at 300 K, with the atoms at rest, and is summed over 1,330 inequivalent k-points in r²SCAN, which the program refined. With G₁ and G₂ the perfect crystals' ballistic conductances, the specific resistance is 1/G − (1/G₁ + 1/G₂)/2, a formula that takes the arriving electrons' directions to be randomised. 1 fΩ m² is 10⁻¹⁵ Ω m². Those sizes and methods are of the cell with 8.16 guests per nm². The clean boundary has the same cutoffs, in its own repeat.", "structure_found_by": "The clean boundary is flat, ordered and at 0 K. 2,755 trials on interatomic potentials, ranked by the learned potential PET-MAD, proposed its forms. r²SCAN relaxed the best in a periodic bicrystal, whose boundaries are about 13 Å apart, and this is the lowest that ended soundly, or the simplest that ties with it. It was then set between two perfect crystals at r²SCAN's lattice, which were held at the offset of that bicrystal's grains, and r²SCAN relaxed the 20 Å between them again, in a slab with about 7 Å or more of each. At 1.17 guests per nm², a learned potential proposed the guest's sites, r²SCAN relaxed 5 of them, and the lowest sound one was taken. Each denser cell starts from that site in a smaller repeat, with no new search, so it needn't be the lowest form at its coverage, and whether it would form wasn't calculated. Every cell was relaxed as a bicrystal with guests at one of its two boundaries, whose grains could part and slide, and then between perfect crystals as the clean one was. The guests are an ordered array, and not a random one. The dilute guest had no moment over 0.1 μB, so no cell has spin.", "tests": "On 15 ordered grain boundaries in 11 conductors, 25 Å of each crystal in the slab changed the resistance by at most 0.5%. Relaxing a region about 10 Å thicker around each of those boundaries changed its resistance by at most 2%. As a second code, SIESTA with TBtrans repeated 200 of our smaller ordered boundaries in PBEsol, on the same structures and by the same formula. Of those, 95 had a guest, and 183 were drawn at random. It gave no result on 2 more. Our DFT code's whole resistance differed from SIESTA's by a median 1.3%, and by at most 20%. In seven null tests, in which the guest was the host's own atom in a shaken supercell, the resistance came within 1.5% of the clean boundary's, and our margin for a real change is twice that. Without the refined run, what the guests add in the main method moved by a median 0.2% of the clean boundary's resistance, and by at most 3%, in 51 cells of 19 cases. A null test at copper's coherent twin was then 3.6% off, so without that run the margin is 7% at a boundary that reflects under a tenth.", "lab_check": "We found no usable measurement of what a known amount of an impurity adds to a boundary's resistance. On elemental metals' clean boundaries this method missed its lab check, as in earlier studies, since real polycrystals resisted up to several times as much.", "the_dilute_site": {"about": "In r²SCAN, PBEsol and RPBE, on r²SCAN's structures, scaled to each method's lattice, at a fixed length and at 0 K. A negative energy favours the boundary over the guest's lowest site in the bulk. In 20 tests, twice the area moved such an energy by about 0.04 eV on average (3 to 6% of the mean size), and by 0.2 eV at most. The lab check above isn't of these energies.", "sort": "in place of Ir", "distance_from_the_boundary's_plane_A": 1.4, "segregation_energy_eV": {"r²SCAN": -0.98, "PBEsol": -0.98, "RPBE": -0.89}}, "by_coverage": [{"guests_per_nm2": 1.17, "guests'_spacing_along_their_rows_and_between_those_A": [9.0, 9.5], "doubts": ["Some of these results are doubtful; see the notes after them."], "results": {"r²SCAN": {"specific_resistance_fOhm_m2": 0.36, "conductance_per_fOhm_m2": 1.175, "perfect_crystal's_ballistic_conductance_per_fOhm_m2": 2.04, "percent_of_channels_reflected": 42.3, "program's_estimate_of_the_k_sum's_error_in_the_conductance_percent": 0.9}, "PBEsol": {"specific_resistance_fOhm_m2": 0.353, "conductance_per_fOhm_m2": 1.19, "perfect_crystal's_ballistic_conductance_per_fOhm_m2": 2.05, "percent_of_channels_reflected": 42.0, "program's_estimate_of_the_k_sum's_error_in_the_conductance_percent": 0.8}, "LAK": {"specific_resistance_fOhm_m2": 0.376, "conductance_per_fOhm_m2": 1.142, "perfect_crystal's_ballistic_conductance_per_fOhm_m2": 2.0, "percent_of_channels_reflected": 43.0, "program's_estimate_of_the_k_sum's_error_in_the_conductance_percent": 0.8}, "PBEsol+SOC": {"specific_resistance_fOhm_m2": 0.399, "conductance_per_fOhm_m2": 1.093, "perfect_crystal's_ballistic_conductance_per_fOhm_m2": 1.94, "percent_of_channels_reflected": 43.6, "program's_estimate_of_the_k_sum's_error_in_the_conductance_percent": 1.0}}, "clean_boundary's_specific_resistance_fOhm_m2": {"r²SCAN": 0.284, "PBEsol": 0.279, "LAK": 0.298, "PBEsol+SOC": 0.328}, "added_resistance_fOhm_m2": {"r²SCAN": 0.076, "PBEsol": 0.074, "LAK": 0.078, "PBEsol+SOC": 0.071}, "added_as_percent_of_the_clean": {"r²SCAN": 27, "PBEsol": 27, "LAK": 26, "PBEsol+SOC": 22}, "agreement": "All 4 methods with a value have it raise the resistance, by 22% to 27%.", "in_r²SCAN": {"guest's_neighbours_within_1.25_times_its_shortest_bonds_A": {"Ir": [2.37, 2.4, 2.4, 2.61, 2.61, 2.7, 2.76, 2.76, 2.86]}, "widening_over_the_clean_boundary_A": -0.02, "grains'_slide_from_the_start_A": 0.0, "largest_change_in_a_distance_under_3.5_A_from_the_start_A": 0.01, "guest's_Bader_charge_e": 0.17}, "notes_on_the_results": {"doubts": ["In r²SCAN and PBEsol and LAK and PBEsol+SOC this cell or the clean one lacks the second, refined self-consistent run, so their difference is less sure."]}}, {"guests_per_nm2": 2.72, "guests'_spacing_along_their_rows_and_between_those_A": [6.1, 6.0], "doubts": ["Some of these results are doubtful; see the notes after them."], "results": {"r²SCAN": {"specific_resistance_fOhm_m2": 0.473, "conductance_per_fOhm_m2": 1.038, "perfect_crystal's_ballistic_conductance_per_fOhm_m2": 2.04, "percent_of_channels_reflected": 49.1, "program's_estimate_of_the_k_sum's_error_in_the_conductance_percent": 0.8}, "PBEsol": {"specific_resistance_fOhm_m2": 0.463, "conductance_per_fOhm_m2": 1.051, "perfect_crystal's_ballistic_conductance_per_fOhm_m2": 2.05, "percent_of_channels_reflected": 48.7, "program's_estimate_of_the_k_sum's_error_in_the_conductance_percent": 0.9}, "LAK": {"specific_resistance_fOhm_m2": 0.492, "conductance_per_fOhm_m2": 1.009, "perfect_crystal's_ballistic_conductance_per_fOhm_m2": 2.01, "percent_of_channels_reflected": 49.7, "program's_estimate_of_the_k_sum's_error_in_the_conductance_percent": 0.8}, "PBEsol+SOC": {"specific_resistance_fOhm_m2": 0.508, "conductance_per_fOhm_m2": 0.9769, "perfect_crystal's_ballistic_conductance_per_fOhm_m2": 1.94, "percent_of_channels_reflected": 49.6, "program's_estimate_of_the_k_sum's_error_in_the_conductance_percent": 0.9}}, "clean_boundary's_specific_resistance_fOhm_m2": {"r²SCAN": 0.284, "PBEsol": 0.279, "LAK": 0.298, "PBEsol+SOC": 0.328}, "added_resistance_fOhm_m2": {"r²SCAN": 0.188, "PBEsol": 0.185, "LAK": 0.194, "PBEsol+SOC": 0.179}, "added_as_percent_of_the_clean": {"r²SCAN": 66, "PBEsol": 66, "LAK": 65, "PBEsol+SOC": 55}, "agreement": "All 4 methods with a value have it raise the resistance, by 55% to 66%.", "in_r²SCAN": {"guest's_neighbours_within_1.25_times_its_shortest_bonds_A": {"Ir": [2.34, 2.36, 2.45, 2.47, 2.54, 2.67, 2.9]}, "widening_over_the_clean_boundary_A": -0.03, "grains'_slide_from_the_start_A": 0.03, "largest_change_in_a_distance_under_3.5_A_from_the_start_A": 0.68, "guest's_Bader_charge_e": 0.2}, "notes_on_the_results": {"doubts": ["From its start at the searched site the grains slid by 0.0 Å, and neighbours' distances changed by up to 0.7 Å. So the boundary has changed its form, and the added resistance includes that.", "In r²SCAN and PBEsol and LAK and PBEsol+SOC this cell or the clean one lacks the second, refined self-consistent run, so their difference is less sure."]}}, {"guests_per_nm2": 8.16, "guests'_spacing_along_their_rows_and_between_those_A": [2.7, 4.5], "doubts": ["Some of these results are doubtful; see the notes after them."], "results": {"r²SCAN": {"specific_resistance_fOhm_m2": 0.658, "conductance_per_fOhm_m2": 0.8709, "perfect_crystal's_ballistic_conductance_per_fOhm_m2": 2.04, "percent_of_channels_reflected": 57.3, "program's_estimate_of_the_k_sum's_error_in_the_conductance_percent": 0.7}, "PBEsol": {"specific_resistance_fOhm_m2": 0.643, "conductance_per_fOhm_m2": 0.8848, "perfect_crystal's_ballistic_conductance_per_fOhm_m2": 2.05, "percent_of_channels_reflected": 56.9, "program's_estimate_of_the_k_sum's_error_in_the_conductance_percent": 0.7}, "LAK": {"specific_resistance_fOhm_m2": 0.689, "conductance_per_fOhm_m2": 0.8428, "perfect_crystal's_ballistic_conductance_per_fOhm_m2": 2.01, "percent_of_channels_reflected": 58.0, "program's_estimate_of_the_k_sum's_error_in_the_conductance_percent": 0.7}, "PBEsol+SOC": {"specific_resistance_fOhm_m2": 0.68, "conductance_per_fOhm_m2": 0.8367, "perfect_crystal's_ballistic_conductance_per_fOhm_m2": 1.94, "percent_of_channels_reflected": 56.9, "program's_estimate_of_the_k_sum's_error_in_the_conductance_percent": 0.8}}, "clean_boundary's_specific_resistance_fOhm_m2": {"r²SCAN": 0.284, "PBEsol": 0.279, "LAK": 0.298, "PBEsol+SOC": 0.328}, "added_resistance_fOhm_m2": {"r²SCAN": 0.374, "PBEsol": 0.365, "LAK": 0.39, "PBEsol+SOC": 0.351}, "added_as_percent_of_the_clean": {"r²SCAN": 132, "PBEsol": 131, "LAK": 131, "PBEsol+SOC": 107}, "agreement": "All 4 methods with a value have it raise the resistance, by 107% to 132%.", "in_r²SCAN": {"guest's_neighbours_within_1.25_times_its_shortest_bonds_A": {"Ir": [2.37, 2.37, 2.37, 2.4, 2.4, 2.64, 2.64], "P": [2.72, 2.72]}, "widening_over_the_clean_boundary_A": -0.28, "grains'_slide_from_the_start_A": 0.71, "largest_change_in_a_distance_under_3.5_A_from_the_start_A": 0.66, "guest's_Bader_charge_e": 0.27}, "notes_on_the_results": {"doubts": ["From its start at the searched site the grains slid by 0.7 Å, and neighbours' distances changed by up to 0.7 Å. So the boundary has changed its form, and the added resistance includes that.", "In r²SCAN and PBEsol and LAK and PBEsol+SOC this cell or the clean one lacks the second, refined self-consistent run, so their difference is less sure."]}}], "the_boundary": {"about": "In r²SCAN, for the clean boundary in the periodic bicrystal. A bond joins atoms within 3.28 Å. An atom is disturbed if its neighbours lie, as a root mean square, over a tenth of the shortest bond from their places in either grain.", "lattice_constants_A": [3.845, 3.845, 3.845], "energy_J_m2": 0.605, "excess_volume_A3_per_A2": 0.13, "repeat's_area_A2": 12.3, "the_boundary's_plane_is": "a mirror", "disturbed_atoms_per_nm2": 24.5, "net_bonds_missing_per_nm2": 8.2, "shortest_distances_A": {"bicrystal": {"Ir–Ir": 2.58}, "bulk": {"Ir–Ir": 2.72}}}, "structure_at_8.16_guests_per_nm2": {"guest's_place_among_the_atoms_between_counted_from_0": 7, "repeat_in_the_plane_A": [[2.7188, 0.0, 0.0], [1.3594, 4.5086, 0.0]], "lower_crystal": {"fills_the_heights_below_A": 2.955, "vectors_A": [[-2.7188, 0.0, 0.0], [1.3594, -4.5086, 0.0], [1.3594, -2.0494, 1.1593]], "atoms_A": [["Ir", 2.038, 3.457, 7.012]]}, "atoms_between_A": [["Ir", 0.679, 0.59, 3.539], ["Ir", 3.398, 3.054, 4.702], ["Ir", 2.038, 0.988, 5.858], ["Ir", 2.038, 3.45, 7.003], ["Ir", 0.679, 1.434, 8.168], ["Ir", 3.398, 3.881, 9.34], ["Ir", 2.038, 1.77, 10.513], ["P", 0.678, 0.087, 11.487], ["Ir", 3.397, 2.973, 12.618], ["Ir", 0.678, 0.522, 13.822], ["Ir", 2.038, 2.521, 14.971], ["Ir", 2.038, 0.061, 16.148], ["Ir", 0.678, 2.126, 17.289], ["Ir", 2.038, 4.173, 18.449], ["Ir", 2.038, 1.713, 19.613], ["Ir", 3.397, 3.768, 20.77], ["Ir", 0.678, 1.306, 21.928]], "upper_crystal": {"fills_the_heights_above_A": 22.517, "vectors_A": [[2.7188, 0.0, 0.0], [-1.3594, 4.5086, 0.0], [-1.3594, 2.0494, 1.1593]], "atoms_A": [["Ir", 2.038, 4.177, 18.46]]}}, "run_times": ["r²SCAN relaxation between two leads, in our DFT code, 2 runs (29 atoms): 38 to 75 s each on 16 vCPUs (AMD EPYC).", "r²SCAN relaxation of a bicrystal and its third vector, in our DFT code (154 atoms): 315 s on 32 vCPUs (Intel Xeon).", "r²SCAN relaxation of a bicrystal and its third vector, in our DFT code (154 atoms): 13 s on one H200.", "r²SCAN relaxation between two leads, in our DFT code (203 atoms): 51 s on one H100.", "r²SCAN transmission in our DFT code, 2 runs (129 to 301 atoms): 133 to 618 s each on one H100.", "PBEsol transmission in our DFT code, 2 runs (129 to 301 atoms): 88 to 450 s each on one H100.", "LAK transmission in our DFT code, 2 runs (129 to 301 atoms): 156 to 622 s each on one H100.", "PBEsol+SOC transmission in our DFT code, 2 runs (129 to 301 atoms): 526 to 4,147 s each on one H100.", "r²SCAN transmission in our DFT code, 2 runs (43 atoms): 221 to 544 s each on 16 vCPUs (AMD EPYC).", "PBEsol transmission in our DFT code, 2 runs (43 atoms): 133 to 371 s each on 16 vCPUs (AMD EPYC).", "LAK transmission in our DFT code, 2 runs (43 atoms): 226 to 713 s each on 16 vCPUs (AMD EPYC).", "PBEsol+SOC transmission in our DFT code, 2 runs (43 atoms): 1,131 to 1,476 s each on 32 vCPUs (AMD EPYC, Intel Xeon).", "r²SCAN relaxation of a bicrystal and its third vector, in our DFT code, 4 runs (22 to 66 atoms): 23 to 436 s each on 16 vCPUs (AMD EPYC).", "r²SCAN relaxation between two leads, in our DFT code (87 atoms): 147 s on 32 vCPUs (AMD EPYC)."]}